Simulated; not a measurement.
{"formula": "Zn4MnSe5", "space_group": "I-4", "property": "electric field gradients and quadrupole couplings", "method": {"name": "r²SCAN+rVV10", "program": "dft", "known_error": "In our tests on 74 crystals, none a known magnet or with a U, 83 quadrupole couplings lay typically 10% from the measured ones, but small ones can be far off, and in four salts with nearly degenerate d orbitals Fe's Mössbauer splittings were mostly 1.6 to 3 times too large."}, "notes": ["The gradients are for atoms at rest. Vzz is the tensor's principal value of largest size. A coupling is the size of eQVzz/h, for the isotope's tabulated quadrupole moment Q (Stone, IAEA, INDC(NDS)-0833, 2021). A site's number counts its element's sites in the structure's order.", "The gradients are those of the magnetic state, whose order, uneven filling of the orbitals or slight distortion can give a site a gradient or an asymmetry that the structure's symmetry forbids. Where it makes a site's atoms differ, the largest is given. An NQR line leaves out the hyperfine field of that order, which would split it.", "The remaining notes are on the crystal's structure and ground state.", "Without a U, the gap in r²SCAN+rVV10 of a compound with moments on an open d shell can be several times too narrow.", "r²SCAN+rVV10 can choose the wrong magnetic order, or give one to a crystal that really has none."], "values": {"sites": {"Zn": {"Vzz_1e21_V_per_m2": -0.34, "asymmetry": 0.71, "isotope": "67Zn", "quadrupole_coupling_size_MHz": 1.01, "highest_NQR_line_MHz": 0.28}, "Mn": {"Vzz_1e21_V_per_m2": -0.148, "asymmetry": 0.0, "Vzz_axis": "along c", "isotope": "55Mn", "quadrupole_coupling_size_MHz": 1.18, "highest_NQR_line_MHz": 0.355}, "Se1": {"Vzz_1e21_V_per_m2": 0.183, "asymmetry": 0.0}, "Se2": {"Vzz_1e21_V_per_m2": -6.16, "asymmetry": 0.11}}}, "structure": {"cell": {"a": 8.979, "c": 5.685}, "sites": [["Zn", "8g", 0.0998, 0.3022, 0.5007], ["Mn", "2a", 0, 0, 0], ["Se", "2c", 0, 0.5, 0.25], ["Se", "8g", 0.1027, 0.7962, 0.7425]], "relaxed_in": "r²SCAN+rVV10", "starting_structure": "a guess, made by putting other elements into a structure that a learned potential had relaxed, and scaling its cell"}, "ground_state": {"method": "r²SCAN+rVV10", "program": "dft", "energy_above_hull_meV_per_atom": 14, "magnetic_order": "antiferromagnetic"}, "notes_on_the_results": {"notes": ["By Löwdin's projections, Mn's d orbitals hold 5.35 electrons, and dxy + dx²−y² − (dxz + dyz)/2 − dz² is 0.00, with z along the axis of Vzz. These counts move charge from anions to cations, so they compare only between sites with like neighbours, and to about 0.03 electron. A positive imbalance makes Vzz more positive, but uneven p orbitals, which aren't counted, often outweigh it."]}, "run_times": {"this_property": ["r²SCAN+rVV10 single point with electric field gradients (20 atoms, 90 k-points, spin-polarised): 67 s on 16 vCPUs (Intel Xeon).", "r²SCAN+rVV10 single point (20 atoms, 90 k-points, spin-polarised): 39 s on 16 vCPUs (AMD EPYC).", "Together these used 28 vCPU-minutes."]}}